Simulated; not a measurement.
{"formula": "TlBi2NiO6", "space_group": "R3", "property": "orbital make-up of the electronic states", "method": {"name": "r²SCAN+U (U = 2.4 eV on Ni), with Löwdin's projections of the states", "program": "our DFT code", "known_error": "In our tests on eleven compounds of Cr to Ni, VASP's U, which acts on other orbitals than our DFT code's, gave the d states 1 to 9 points more of the valence edge, in one made the lowest empty state another band's, and moved the d states' centre up by up to 0.4 eV and the anion's p down by up to 0.6 in the five where those were compared, while another choice of orbitals often changes a share by 10 to 60% of itself."}, "notes": ["Our DFT code projects the states on free atoms' orbitals, made orthogonal by Löwdin's method, and our own script averages over energy, so counts and shares are approximate.", "A shell's centre is the mean energy of the middle 80% of its filled states, over all its element's atoms, and its marks are the means around their 10% and 90% points. Its count includes its share of the bonds, so a formally empty shell has one too.", "What a shell has below the lowest energy that is counted, as in the 2s bands of N, O and F, is left out, so its count can be short.", "Energies are from the valence-band top, and states are counted down to −12 eV, or −17 for Tl 6s and Bi 6s. A shell may have gaps between its marks, so its centre is a mean and needn't be a level. Weight in a distant band can pull a mark far out, and the centre too.", "The U lowers the filled states of the shell that it acts on and raises the empty ones, so these figures depend on its size.", "The shares of the highest filled and the lowest empty state are means over any states that are degenerate with them. Those within 0.3 eV can differ, since a flatter band nearby can outweigh that state.", "The rest of the states lies in shells that aren't named, such as most elements' outer s, or in no orbital, as between the atoms. Most metals' empty p shells aren't projected on, so their neighbours' counts and shares take in part of that weight.", "These states are calculated without spin–orbit coupling, which would split Bi 6p and Tl 6p.", "The remaining notes are on the crystal's structure and ground state.", "In our tests on oxides of divalent Mn or Ni, the gap in r²SCAN with a U was mostly too narrow, by up to 1.8 eV.", "r²SCAN+U can choose the wrong magnetic order, or give one to a crystal that really has none."], "caution": "The crystal's structure or ground state is in some doubt; see the notes after the results.", "values": {"filled_shells": {"Tl 6s": {"electrons_per_atom": 0.8, "centre_eV": -6.24, "lower_mark_eV": -6.9, "upper_mark_eV": -3.3}, "Tl 6p": {"electrons_per_atom": 0.7, "centre_eV": -3.96, "lower_mark_eV": -7.2, "upper_mark_eV": -1.9}, "Bi 6s": {"electrons_per_atom": 1.6, "centre_eV": -8.62, "lower_mark_eV": -10.7, "upper_mark_eV": -0.8}, "Bi 6p": {"electrons_per_atom": 1.3, "centre_eV": -4.13, "lower_mark_eV": -5.9, "upper_mark_eV": -2.1}, "Ni 3d": {"electrons_per_atom": 8.2, "centre_eV": -3.16, "lower_mark_eV": -5.4, "upper_mark_eV": -1.3}, "O 2p": {"electrons_per_atom": 5.0, "centre_eV": -3.02, "lower_mark_eV": -6.1, "upper_mark_eV": -0.9}}, "shares_within_0.3_eV_of_the_valence_band_top_percent": {"O 2p": 72, "Bi 6s": 17, "Ni 3d": 5, "Bi 6p": 3, "the rest": 2}, "shares_within_0.3_eV_of_the_conduction_band_bottom_percent": {"O 2p": 66, "Bi 6s": 19, "Bi 6p": 5, "Ni 3d": 5, "Tl 6p": 1, "Tl 6s": 1, "the rest": 4}, "shares_of_the_highest_filled_state_percent": {"O 2p": 70, "Bi 6s": 20, "Ni 3d": 4, "Bi 6p": 3, "the rest": 2}, "shares_of_the_lowest_empty_state_percent": {"O 2p": 57, "Bi 6s": 17, "Bi 6p": 12, "Tl 6s": 5, "Ni 3d": 4, "Tl 6p": 1, "the rest": 5}, "other_spins_edge_below_the_valence_band_top_eV": 0.14, "other_spins_edge_above_the_conduction_band_bottom_eV": 1.89, "top_and_bottom_have_opposite_spins": true}, "structure": {"cell": {"a": 5.719, "c": 14.714}, "sites": [["Tl", "3a", 0, 0, 0], ["Bi", "3a", 0, 0, 0.2169], ["Bi", "3a", 0, 0, 0.7295], ["Ni", "3a", 0, 0, 0.5139], ["O", "9b", 0.0135, 0.2838, 0.6101], ["O", "9b", 0.0189, 0.6177, 0.7831]], "relaxed_in": "r²SCAN+U (U = 2.4 eV on Ni)", "starting_structure": "a calculated one from the Alexandria database"}, "ground_state": {"method": "r²SCAN+U", "program": "our DFT code", "energy_above_hull_meV_per_atom": 97, "magnetic_order": "ferromagnetic"}, "notes_on_the_results": {"notes": ["The remaining notes are on the crystal's structure and ground state.", "The electrons with a U may settle in several states, and this is the lowest that a search found in this cell."]}, "run_times": {"this_property": ["Our DFT code, r²SCAN+U single point with density of states (10 atoms, 6×6×6 k-mesh, 12×12×12 k-mesh for the density of states, spin-polarised): 1.7 min on 16 vCPUs (Intel Xeon)."]}}